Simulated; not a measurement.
{"formula": "Y2O3", "space_group": "Ia-3", "property": "the gap in a hybrid whose exact exchange follows the crystal's screening at every distance", "method": {"name": "a range-separated dielectric-dependent hybrid, starting from the crystal as relaxed in r²SCAN", "program": "dft", "run_in": "DD-RSH-CAM with spin–orbit coupling", "in_general": "DD-RSH-CAM (Chen et al., 2018, Phys. Rev. Materials 2, 073803) has full exact exchange at short range, and at long range a share 1/ε∞, by r²SCAN. Elements beyond Ni bring spin–orbit coupling, except beside some lanthanides. Zero-point motion is omitted. On 37 semiconductors without O or Cu, at measured cells, its mean error was 0.16 eV, and plain HSE06's 0.22. Many oxides' gaps are 0.5 to 1 eV too wide. The DFT code gives the permittivity, the screening and the levels. Our own scripts fit the range, and find the band edges, taking levels between the k-mesh's points from a like hybrid of shorter range."}, "notes": ["The DFT code calculated the crystal as relaxed in r²SCAN, with no atom moved, and made its orbitals self-consistent in the dielectric-dependent hybrid DD-RSH-CAM. Here its share of exact exchange falls from 100% at short range to 26.7% at long range, and the rest is PBE's. The share is half way down when two electrons are 0.35 Å apart.", "The share at long range is the inverse of the electronic permittivity, which by perturbation theory in r²SCAN is 3.75."], "values": {"band_gap_by_DD-RSH-CAM_in_eV": 7.05, "excess_of_the_least_direct_gap_over_the_band_gap_by_DD-RSH-CAM_in_eV": 0.03, "electronic_permittivity_by_r²SCAN": 3.75, "inverse_range_of_the_screening_in_Å⁻¹": 1.38}, "structure": {"cell": {"a": 10.61}, "sites": [["Y", "8a", 0, 0, 0], ["Y", "24d", 0.2825, 0, 0.25], ["O", "48e", 0.0983, 0.1408, 0.6299]], "relaxed_in": "r²SCAN", "starting_structure": "a measured one from the Crystallography Open Database"}, "notes_on_the_results": {"notes": ["The inverse range, μ = 1.38 Å⁻¹, is fitted to the screening, as calculated at 1408 wavevectors in the random-phase approximation on r²SCAN's bands.", "Band gap in DD-RSH-CAM, with spin–orbit coupling: 7.05 eV, indirect, from a point near k = (0.5, 0, 0) to Γ. At their nearest, the two edges' k-points lie 0.30 Å⁻¹ apart. The least direct gap is 7.08 eV, at Γ. Without the coupling the band gap is 7.06 eV. Here k is in the reciprocal axes of the conventional cell."]}, "run_times": {"this_calculation": ["r²SCAN DFPT permittivity and Born charges with their ground state (40 atoms, 3×3×3 k-mesh): 63 s on 16 vCPUs (AMD EPYC).", "RPA@r²SCAN dielectric matrix at one q-point with its ground state (40 atoms, 1 k-point, 2,491 empty bands, 100 eV screening cutoff): 41 s on 16 vCPUs (AMD EPYC).", "DD-RSH-CAM single point (40 atoms, 2×2×2 k-mesh): 48 s on 16 vCPUs (AMD EPYC).", "DD-RSH-CAM's screened stand-in single point with band energies (40 atoms, 2×2×2 k-mesh, bands at 2 k-points): 2.3 min on 16 vCPUs (AMD EPYC).", "r²SCAN+SOC single point with band energies (40 atoms, 3×3×3 k-mesh, with a search for the band edges over many further k-points): 29 s on one H100 GPU.", "DD-RSH-CAM+SOC single point (40 atoms, 2×2×2 k-mesh): 6.3 min on 32 vCPUs (AMD EPYC).", "DD-RSH-CAM's screened stand-in+SOC single point with band energies (40 atoms, 2×2×2 k-mesh, bands at 2 k-points): 5.8 min on 32 vCPUs (AMD EPYC).", "Together these used 7.7 vCPU-hours and 29 s of an H100."]}}